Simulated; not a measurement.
{"formula": "Ti4NiBi2", "space_group": "I4/mcm", "property": "altermagnetism and spin splitting", "method": {"name": "r²SCAN", "program": "dft", "known_error": "Its classing of a given order agreed with a second analysis for all 137 antiferromagnets in our tests, so it is as sure as the calculated order and structure."}, "notes": ["The values leave out spin–orbit coupling."], "caution": "The crystal's structure or ground state is in some doubt; see the notes after the results.", "structure": {"cell": {"a": 10.661, "c": 4.785}, "sites": [["Ti", "16k", 0.0829, 0.1955, 0], ["Ni", "4a", 0, 0, 0.25], ["Bi", "8h", 0.1408, 0.6408, 0]], "relaxed_in": "r²SCAN", "starting_structure": "a calculated one from the Materials Project"}, "values": {"is_altermagnet": false, "largest_spin_moment_within_a_sphere_μB": 0.5, "best_other_order_less_best_altermagnet_meV_per_magnetic_atom": -10}, "ground_state": {"method": "r²SCAN", "program": "dft", "energy_above_hull_meV_per_atom": 0, "magnetic_order": "antiferromagnetic"}, "notes_on_the_results": {"notes": ["In the calculated order, spins are parallel out to 2.93 Å, and opposed in all of the Ti–Ti pairs at 2.97 Å and in all at 3.20 Å. The real crystal's pattern can be another.", "It isn't an altermagnet, since a translation takes one spin's atoms to the other's, which makes the two spins' bands the same at every k-point. Of the orders that were searched, the best altermagnet lies 10 meV per Ti higher. That compares the best order of each sort on the structure and k-points of the search's rougher runs, and so leaves out what each gains by relaxing.", "The remaining notes are on the crystal's structure and ground state.", "DFT often gives a metal weak moments that the real one lacks, so this one's may not be real.", "Against the structure on which the magnetic orders were first compared, the lowest one's relaxation strains the crystal by up to 2.9%."]}}